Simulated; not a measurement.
{"formula": "Bi6ZrO8(PO4)2", "space_group": "C2", "property": "refractive index and optical absorption", "method": {"name": "r²SCAN with spin–orbit coupling, by independent particles, with the shift that would give HSE06's gap without the coupling, and without excitons, local fields or phonons", "program": "dft", "known_error": "In our tests it missed 15 measured gaps of compounds of Tl, Pb or Bi by 0.4 eV on average, mostly too low, and eight refractive indices were 4% too high."}, "notes": ["Each transition is smeared by 0.1 eV, which limits how well an onset is placed.", "The remaining notes are on the crystal's structure and ground state.", "With spin–orbit coupling a gap in r²SCAN is usually too narrow, so it needn't be nearer the real one than the gap without."], "structure": {"cell": {"a": 15.544, "b": 5.476, "c": 11.421, "beta": 132.69}, "sites": [["Bi", "4c", 0.0088, 0, 0.35], ["Bi", "4c", 0.1649, 0.4969, 0.6778], ["Bi", "4c", 0.1795, 0.5591, 0.0169], ["Zr", "2a", 0, 0.9924, 0], ["P", "4c", 0.1341, 0.4889, 0.2798], ["O", "2b", 0, 0.2511, 0.5], ["O", "2b", 0, 0.7656, 0.5], ["O", "4c", 0.0508, 0.7039, 0.1678], ["O", "4c", 0.0708, 0.2521, 0.175], ["O", "4c", 0.1402, 0.474, 0.4174], ["O", "4c", 0.1463, 0.7383, 0.8187], ["O", "4c", 0.1473, 0.232, 0.8144], ["O", "4c", 0.153, 0.9319, 0.0577], ["O", "4c", 0.2501, 0.5139, 0.3198]], "relaxed_in": "r²SCAN", "starting_structure": "a guess, made by putting other elements into another crystal's structure, and relaxing or resizing it with learned potentials"}, "values": {"refractive_index_at_long_wavelengths": 2.17, "electronic_permittivity": 4.73, "refractive_index_at_589_nm": 2.25, "refractive_index_at_589_nm_by_polarisation": {"at 9° from a": 2.18, "along b": 2.26, "nearly perpendicular to the ab plane": 2.3}, "birefringence_at_long_wavelengths": 0.1, "birefringence_at_589_nm": 0.114, "abbe_number": 22, "onset_of_direct_absorption_at_1_per_μm_eV": 3.84, "onset_above_band_gap_eV": 0.09, "onset_of_direct_absorption_at_10_per_μm_eV": 4.51, "direct_absorption_at_589_nm_per_μm": 0, "efficiency_of_an_ideal_solar_cell_0.5_μm_thick_by_direct_absorption_percent": 0.2}, "ground_state": {"method": "r²SCAN", "program": "dft", "energy_above_hull_meV_per_atom": 0, "magnetic_order": "none"}, "notes_on_the_results": {"notes": ["Every transition is moved up by 0.71 eV, which without the coupling would make the least direct gap 4.08 eV, as in HSE06. The coupling narrows r²SCAN's least direct gap by 0.30 eV, to 3.06 eV, which the shift makes 3.78 eV. It narrows r²SCAN's band gap by 0.33 eV, and the same change turns the 4.08 eV in HSE06 into 3.75 eV.", "Some polarisation reaches 1 per μm at 3.78 eV, and at 4.24 eV all of them do, a spread of 0.46 eV. The first polarisation lies at 14° from a and the last along b, 90° apart.", "Up to 11 eV, the mean ε₂, smoothed, has peaks of 6.2 at 5.6 eV and 5.7 at 9.0 eV.", "Without the coupling, by the same functional and shift, absorption would reach 1 per μm at 4.19 eV, which is 0.11 eV above its band gap of 4.08 eV; the spread between polarisations would be 0.68 eV; the index at 589 nm would be 2.19; the Abbe number would be 27.2; a film's efficiency would be 0.0%.", "The remaining notes are on the crystal's structure and ground state.", "Without spin–orbit coupling, a wide gap in r²SCAN of an oxide of Bi is typically within about 10% of the measured edge of absorption."]}, "run_times": {"this_property": ["r²SCAN single point (25 atoms, 24 k-points): 22 s on 4 vCPUs (AMD EPYC).", "HSE06 single point with band energies (25 atoms, 24 k-points, bands at 4 k-points): 1.8 min on 16 vCPUs (AMD EPYC).", "r²SCAN+SOC single point with band energies (25 atoms, 24 k-points, with a search for the band edges over many further k-points): 43 s on 16 vCPUs (AMD EPYC).", "r²SCAN+SOC single point with independent-particle optics (25 atoms, 81 k-points, 648-point k-mesh for the optics, 162 empty bands): 35 min on 32 vCPUs (AMD EPYC).", "r²SCAN single point with independent-particle optics (25 atoms, 81 k-points, 648-point k-mesh for the optics, 81 empty bands): 6.2 min on 16 vCPUs (AMD EPYC).", "r²SCAN single point with independent-particle optics (25 atoms, 45 k-points, 81 empty bands): 17 min on 4 vCPUs (AMD EPYC).", "Together these used 22 vCPU-hours."]}}